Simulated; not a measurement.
{"formula": "CaIn2As2O7", "space_group": "R32", "property": "band gap under pressure", "method": {"name": "r²SCAN, from cells of slightly less and more volume with the shape and atoms relaxed, at 0 K", "program": "dft", "known_error": "In our tests of r²SCAN on nine mostly stiff crystals without moments, the gap's dE/d ln V was on average 1.0 eV from the measured one and its dE/dP 7 meV per GPa, though a soft crystal's error per GPa can be many times that."}, "notes": ["The remaining notes are on the crystal's structure and ground state.", "The gap in r²SCAN is typically 20 to 30% too narrow, by our tests."], "caution": "Some of these results are doubtful; see the notes after them.", "structure": {"cell": {"a": 5.402, "c": 24.955}, "sites": [["Ca", "3a", 0, 0, 0], ["In", "6c", 0, 0, 0.4215], ["As", "6c", 0, 0, 0.2394], ["O", "3b", 0, 0, 0.5], ["O", "18f", -0.0022, 0.2864, 0.2748]], "relaxed_in": "r²SCAN", "starting_structure": "a guess, made by putting other elements into a known structure and scaling its cell"}, "values": {"gap_slope_with_pressure_meV_per_GPa": null, "gap_slope_with_log_volume_eV": null, "least_direct_gap_slope_with_log_volume_eV": -0.81, "hydrostatic_bulk_modulus_GPa": 45.4}, "ground_state": {"method": "r²SCAN", "program": "dft", "energy_above_hull_meV_per_atom": 154, "band_gap_eV": 3.24, "magnetic_order": "none"}, "notes_on_the_results": {"notes": ["With 2% less and more volume (steps of 0.02 in ln V), and the shape and atoms relaxed, the pressure changes by +0.90 and −0.92 GPa, which is a bulk modulus of 45.4 GPa. Each 1% of volume changes a by 0.13% and c by 0.73%.", "The r²SCAN gap changes by −8 meV when squeezed and by −5 meV when stretched. Those make no single slope. The squeezed side alone gives a dE/d ln V of 0.39 eV and the stretched side −0.25, and neither counts as a result.", "The least direct gap changes by +12 meV when squeezed and by −20 meV when stretched, so its dE/d ln V is −0.81 eV and its dE/dP is 17.8 meV per GPa. The two sides differ, so that slope is rough.", "Its elastic constants didn't settle whether the structure is mechanically stable, and these results are for it with its symmetry kept.", "A slope of under 1 eV in the volume is within the method's error, so even its sign is unsure."]}, "run_times": {"this_property": ["r²SCAN relaxation in a fixed cell, 5 runs (12 atoms, 196 k-points): from 9 s (1 step) to 19 s (5 steps) on 16 vCPUs (AMD EPYC), summing to 66 s.", "r²SCAN single point with band energies, 3 runs (12 atoms, 49 k-points, bands at 27 k-points): 14 to 15 s each on 4 vCPUs (AMD EPYC), summing to 44 s.", "Together these used 21 vCPU-minutes."]}}